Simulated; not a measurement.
{"formula": "TiBr2", "space_group": "P-3m1", "property": "relaxed structure and ground state", "method": {"name": "LDA", "program": "dft", "in_general": "The crystal is relaxed with density functional theory in a plane-wave PAW code, using LDA, the local density approximation, with spin. DFT starts from a learned potential's guess (PET-MAD or PET-OMat) where that lies near the starting structure, and from the starting structure too where the guess goes far. A few collinear magnetic orders are tried wherever a moment survives, and the relaxation keeps the starting symmetry unless such an order lowers it. All this is at 0 K, for perfectly ordered crystals, without zero-point energy, spin–orbit coupling, a Hubbard U or long-range dispersion forces.", "caveats": ["The ground state's runs didn't search the filling of the open d or f shell, so a state of lower energy, perhaps with a gap, may have been missed.", "Its PAW files were made for PBE, and in tests two programs' LDA formation energies typically differed by 0.01 eV per atom, and by 0.02 in oxides."]}, "caution": "Some of these results are doubtful; see the notes after them.", "values": {"volume_Å3_per_atom": 21.51, "density_g_per_cm3": 5.34, "formation_energy_eV_per_atom": -1.13, "band_gap_eV": 0.0, "magnetic_order": "ferromagnetic", "net_spin_moment_μB_per_formula_unit": 0.07, "largest_atomic_spin_moment_μB": 0.05}, "structure": {"cell": {"a": 3.38, "c": 6.525}, "sites": [["Ti", "1a", 0, 0, 0], ["Br", "2d", "1/3", "2/3", 0.2557]], "relaxed_in": "LDA", "starting_structure": "a calculated one from the Materials Project", "before_relaxation": {"space_group": "P-3m1", "cell": {"a": 3.881, "c": 6.424}, "sites": [["Ti", "1a", 0, 0, 0], ["Br", "2d", "1/3", "2/3", 0.2349]]}}, "measured": ["Measured at an unlisted temperature: a = 3.629 Å and c = 6.492 Å (Ehrlich et al., Zeitschrift für anorganische und allgemeine Chemie 312, 80, 1961; COD 1535971). The relaxed volume is 12.8% smaller. Only the cell is compared, since that entry's coordinates are uncertain."], "notes_on_the_results": {"notes": ["Relaxed TiBr₂: space group P-3m1, 3 atoms in the primitive cell, 21.51 Å³ per atom, 5.34 g/cm³", "Neighbours: Ti has 6 Br at 2.57 Å and 6 Ti at 3.38 Å [TiBr₆ octahedron, angles 82 to 98°]. Br has 3 Ti at 2.57 Å.", "The strongest bonds, judged by their lengths, form layers, and the shortest contact between those is Br–Br at 3.74 Å.", "DFT ends in this structure both from the starting structure and from a learned potential's guess.", "Formation energy: −1.130 eV per atom, from ω-Ti (space group P6/mmm; LDA puts this form 24 meV per atom lower than hcp Ti) and solid Br₂ (space group Cmce).", "Magnetism: undecided, since the lowest states are too close to rank with confidence. The results here are for one of them, which is ferromagnetic, with a net moment of 0.07 μB per formula unit (μ₀M = 0.013 T). The moments within atomic spheres, whose radii are about 0.4 of each atom's shortest bond and so grow with it, are Ti 0.05 μB.", "This is the lowest state found from seven collinear starts. On the structure relaxed from parallel spins, rougher runs with fewer k-points give the states these energies in meV per Ti: parallel (0.2 μB on Ti), 0; no moments, +2.5. With each relaxed and with the full k-points, the best other state lies 0.2 meV per Ti higher.", "Band gap (LDA): none, so it is a metal. The density of states at the Fermi level, averaged over about 0.1 eV, is 0.86 per eV per atom. Its spin polarisation is 11%, in favour of the majority spin."]}, "run_times": {"this_calculation": ["LDA single point, 18 runs: from 2 s (3 atoms, 243 k-points, spin-polarised, light settings) to 6 s (6 atoms, 128 k-points, spin-polarised, light settings) on 4 vCPUs, summing to 72 s.", "LDA relaxation, 4 runs (3 atoms, spin-polarised): from 3 s (243 k-points, 2 steps) to 10 s (648 k-points, 7 steps) on 4 vCPUs, summing to 23 s.", "LDA relaxation, 3 runs (3 atoms, 4,000 k-points, 5 steps): from 5 s to 20 s (spin-polarised) on 16 vCPUs, summing to 39 s.", "LDA single point with band energies (3 atoms, 4,000 k-points, bands at 386 k-points, spin-polarised): 14 s on 4 vCPUs (AMD EPYC).", "Together these used 18 vCPU-minutes."]}}